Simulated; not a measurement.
{"formula": "V5Sb4", "space_group": "I4/m", "property": "Mössbauer parameters", "of": {"nucleus": "121Sb"}, "method": {"name": "r²SCAN", "program": "dft", "known_error": "In our tests its isomer shifts missed 16 measured ones by 0.5 mm/s on average, and its quadrupole couplings missed 83 measured ones of various elements, three of them Sb's, by 10% in the median."}, "notes": ["The parameters are for atoms at rest. The coupling is eQVzz, for a tabulated quadrupole moment Q of −543 mb (Stone, IAEA, INDC(NDS)-0833, 2021).", "The hyperfine field rests on the calculated magnetic order, leaves out its orbital and dipolar parts, and isn't given as a value. At Sb in Pd₂MnSb it was 15% too large (Phys. Rev. C 13, OSTI 7362589).", "The isomer shift is against InSb, from the density at the nucleus by a straight line that is fitted to measured shifts. In our tests that line put InSb itself at +0.47 mm/s, and not at zero. How well it ranks similar crystals hasn't been tested.", "Spin–orbit coupling is left out, which can move the gradients at and beside Sb. In our tests it moved some heavy elements' by next to nothing, and Bi's in Bi₂Se₃ by over half.", "The gradients are those of the magnetic state, whose order, uneven filling of the orbitals or slight distortion can give a site a gradient or an asymmetry that the structure's symmetry forbids.", "The remaining notes are on the crystal's structure and ground state.", "r²SCAN can give a metal moments that are too large, or that the real one lacks, and can choose the wrong order.", "r²SCAN's large moments on V made several metals' volumes over 5% too large in our tests."], "structure": {"cell": {"a": 10.223, "c": 3.531}, "sites": [["V", "2a", 0, 0, 0], ["V", "8h", 0.31, 0.3916, 0], ["Sb", "8h", 0.0695, 0.2779, 0]], "relaxed_in": "r²SCAN", "starting_structure": "a calculated one from the Materials Project"}, "values": {"sites": {"Sb": {"isomer_shift_mm_per_s": 0.53, "quadrupole_coupling_mm_per_s": 6.84, "Vzz_1e21_V_per_m2": -15.6, "asymmetry": 0.0, "Vzz_axis": "at right angles to c", "contact_hyperfine_field_T": null}}}, "ground_state": {"method": "r²SCAN", "program": "dft", "energy_above_hull_meV_per_atom": 65, "magnetic_order": "ferrimagnetic"}, "notes_on_the_results": {"notes": ["At Sb the calculation gives a contact hyperfine field of −53.4 T, counted as positive along the crystal's net spin moment.", "By Löwdin's projections, Sb's valence shell holds 1.66 s and 3.71 p electrons, of which the p orbital along the axis of Vzz holds 1.34 electrons, and the two across it 1.19 each on average. These counts move charge from anions to cations, so they compare only between sites with like neighbours, and to about 0.03 electron. So small an imbalance says little about the gradient. In a few test crystals an s electron was worth about −19 mm/s of shift, and a p electron +1."]}, "run_times": {"this_property": ["r²SCAN single point with electric field gradients, 2 runs (9 atoms, spin-polarised): 25 s (1,029 k-points) and 2.0 min (2,187 k-points) on 16 vCPUs.", "r²SCAN single point (9 atoms, 648 k-points, spin-polarised): 36 s on 16 vCPUs (AMD EPYC).", "Together these used 48 vCPU-minutes."]}}